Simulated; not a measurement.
{"formula": "Cs2NaBiCl6", "space_group": "Fm-3m", "property": "an insulator's gap by self-consistent GW, the same whatever the starting functional", "method": {"name": "QSGW, starting from the crystal as relaxed in r²SCAN+rVV10", "program": "VASP 6.6.1; our DFT code", "as_run": ["QSGW, by VASP on top of our DFT code's G₀W₀, on the structure that r²SCAN+rVV10 relaxed in our DFT code, without spin–orbit coupling or phonons. Starting from HSE06, the levels and orbitals are iterated in both G and the screening."], "by_quantity": ["band gap, least direct gap: QSGW"], "in_general": "Quasiparticle self-consistent GW iterates the levels and orbitals until they reproduce themselves, so it doesn't depend on the starting functional. Its screening lacks the attraction between electrons and holes and is too weak, so its gaps were 0.55 eV wider than measured ones on average over 154 crystals (Großmann and colleagues, 2025). Spin–orbit coupling and phonons, which both narrow gaps, are left out. Our DFT code calculates the first step and VASP the further cycles. Our own scripts extrapolate the first step in plane waves and k-points, add the cycles' change, corrected for their coarse mesh, and interpolate onto denser bands."}, "notes": ["QSGW, by VASP on top of our DFT code's G₀W₀, on the structure that r²SCAN+rVV10 relaxed in our DFT code, without spin–orbit coupling or phonons. Starting from HSE06, the levels and orbitals are iterated in both G and the screening."], "structure": {"cell": {"a": 10.767}, "sites": [["Cs", "8c", 0.25, 0.25, 0.25], ["Na", "4a", 0, 0, 0], ["Bi", "4b", 0.5, 0.5, 0.5], ["Cl", "24e", 0.2502, 0, 0]], "relaxed_in": "r²SCAN+rVV10", "starting_structure": "a measured one from the Crystallography Open Database"}, "values": {"band_gap_by_QSGW_in_eV": 6.94, "least_direct_gap_by_QSGW_in_eV": 7.16}, "notes_on_the_results": {"notes": ["Band gap by QSGW: 6.94 eV, indirect, from W to L. The least direct gap is 7.16 eV, at L.", "Between the two edge states HSE06 gives a gap of 4.68 eV, one step of GW from it gives 6.29 and QSGW gives 6.94.", "Spin–orbit coupling narrows r²SCAN's gap by 0.99 eV, which isn't included."], "on_the_method": {"caveats": ["The numerical error is about ±0.19 eV, its largest part from interpolating between the mesh's k-points."], "uncertainty_of_the_calculation": {"band gap": "0.19 eV"}}}, "run_times": {"this_calculation": ["Our DFT code, G₀W₀@HSE06 quasiparticle energies with their ground state, 2 runs (10 atoms, 751 bands, 100 eV screening cutoff): 33 s (2×2×2 k-mesh) and 40 s (16 k-points) on 4 vCPUs (AMD EPYC).", "Our DFT code, G₀W₀@r²SCAN quasiparticle energies with their ground state, 3 runs (10 atoms, 1 k-point): from 9 s (751 bands, 100 eV screening cutoff) to 28 s (1,548 bands, 165 eV screening cutoff) on 4 vCPUs (AMD EPYC), summing to 52 s.", "Our DFT code, G₀W₀@r²SCAN quasiparticle energies with their ground state (10 atoms, 1 k-point, 3,016 bands, 260 eV screening cutoff): 31 s on 16 vCPUs (Intel Xeon).", "Our DFT code, r²SCAN+rVV10 single point with band energies (10 atoms, 3×3×3 k-mesh, bands at 1 k-point): 4 s on 4 vCPUs (AMD EPYC).", "Our DFT code, r²SCAN single point, 2 runs (10 atoms): 4 s (3×3×3 k-mesh) and 4 s (5×5×5 k-mesh) on 4 vCPUs (AMD EPYC).", "Our DFT code, r²SCAN single point with band energies, 2 runs (10 atoms, 3×3×3 k-mesh): 6 s (bands at 22 k-points) and 10 s (bands at 13 k-points) on 4 vCPUs (AMD EPYC).", "Our DFT code, r²SCAN+SOC single point with band energies (10 atoms, 3×3×3 k-mesh, with a search for the band edges over many further k-points): 10 s on 16 vCPUs (Intel Xeon)."]}}